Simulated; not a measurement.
{"formula": "CoNi9Ge2", "space_group": "P4/mmm", "property": "electric field gradients and quadrupole couplings", "method": {"name": "r²SCAN", "program": "our DFT code", "known_error": "In our tests on 74 crystals, none a known magnet or with a U, 83 quadrupole couplings lay typically 10% from the measured ones, but small ones can be far off, and in four salts with nearly degenerate d orbitals Fe's Mössbauer splittings were mostly 1.6 to 3 times too large."}, "notes": ["The gradients are for atoms at rest. Vzz is the tensor's principal value of largest size. A coupling is the size of eQVzz/h, for the isotope's tabulated quadrupole moment Q (Stone, IAEA, INDC(NDS)-0833, 2021). A site's number counts its element's sites in the structure's order.", "The gradient at Ni1, Ni2, Ni3 and Ni4 is less sure than the known error says. In our repeats of gradients over 0.3 × 10²¹ V/m² that passed our other checks, our DFT code's and VASP's sizes differed by over a quarter at 17 of 48 sites of Ni and 12 of 44 of Ir, against 4% of all others.", "The gradients are those of the magnetic state, whose order, uneven filling of the orbitals or slight distortion can give a site a gradient or an asymmetry that the structure's symmetry forbids. Where it makes a site's atoms differ, the largest is given. An NQR line leaves out the hyperfine field of that order, which would split it.", "The remaining notes are on the crystal's structure and ground state.", "r²SCAN puts the magnetic metals Cr, Fe and Co too low in energy beside many of their compounds, so one that has been made can seem unstable, most of all where that element is among its competing phases.", "r²SCAN can give a metal moments that are too large, or that the real one lacks, and can choose the wrong order."], "caution": "Some of these results are doubtful; see the notes after them.", "values": {"sites": {"Co": {"Vzz_1e21_V_per_m2": -5.34, "asymmetry": 0.0, "Vzz_axis": "along c", "isotope": "59Co", "quadrupole_coupling_size_MHz": 54.3, "highest_NQR_line_MHz": 11.6}, "Ni1": {"Vzz_1e21_V_per_m2": -0.82, "asymmetry": 0.0, "isotope": "61Ni", "quadrupole_coupling_size_MHz": 3.23, "highest_NQR_line_MHz": 1.61}, "Ni2": {"Vzz_1e21_V_per_m2": -4.9, "asymmetry": 0.27, "isotope": "61Ni", "quadrupole_coupling_size_MHz": 19.2, "highest_NQR_line_MHz": 9.71}, "Ni3": {"Vzz_1e21_V_per_m2": -4.16, "asymmetry": 0.0, "isotope": "61Ni", "quadrupole_coupling_size_MHz": 16.3, "highest_NQR_line_MHz": 8.15}, "Ni4": {"Vzz_1e21_V_per_m2": -1.46, "asymmetry": 0.23, "isotope": "61Ni", "quadrupole_coupling_size_MHz": 5.72, "highest_NQR_line_MHz": 2.89}, "Ge": {"Vzz_1e21_V_per_m2": 0.46, "asymmetry": 0.0, "isotope": "73Ge", "quadrupole_coupling_size_MHz": 2.2, "highest_NQR_line_MHz": 0.367}}}, "structure": {"cell": {"a": 3.523, "c": 10.559}, "sites": [["Co", "1a", 0, 0, 0], ["Ni", "1c", 0.5, 0.5, 0], ["Ni", "2e", 0, 0.5, 0.5], ["Ni", "2h", 0.5, 0.5, 0.3329], ["Ni", "4i", 0, 0.5, 0.1636], ["Ge", "2g", 0, 0, 0.3324]], "relaxed_in": "r²SCAN", "starting_structure": "a calculated one from the Alexandria database"}, "ground_state": {"method": "r²SCAN", "program": "our DFT code", "energy_above_hull_meV_per_atom": 21, "magnetic_order": "ferromagnetic", "kind_of_order_is_decided_in_this_method": false}, "notes_on_the_results": {"notes": ["By Löwdin's projections, Co's d orbitals hold 7.66 electrons, and dxy + dx²−y² − (dxz + dyz)/2 − dz² is −0.18, with z along the axis of Vzz. These counts move charge from anions to cations, so they compare only between sites with like neighbours, and to about 0.03 electron. A positive imbalance makes Vzz more positive, but uneven p orbitals, which aren't counted, often outweigh it.", "At Ni1, Ni2, Ni3, Ni4 and Ge, a coarser mesh of k-points may change the gradient by up to a quarter, or by 0.04 × 10²¹ V/m² where it is small.", "The remaining notes are on the crystal's structure and ground state.", "The magnetic order is undecided, since the lowest states are too close to rank with confidence."]}, "run_times": {"this_property": ["Our DFT code, r²SCAN single point with electric field gradients, 2 runs (12 atoms, spin-polarised): 32 s (726 k-points) and 65 s (1,352 k-points) on 16 vCPUs (AMD EPYC).", "Our DFT code, r²SCAN single point (12 atoms, 784 k-points, spin-polarised): 63 s on 16 vCPUs (AMD EPYC).", "Together these used 43 vCPU-minutes."]}}